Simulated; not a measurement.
{"formula": "InSb", "space_group": "F-43m", "property": "relaxed structure and ground state", "method": {"name": "revTPSS", "program": "VASP 6.6.1", "in_general": "The crystal is relaxed with density functional theory in VASP, a plane-wave PAW code, using revTPSS, a meta-GGA functional, with spin. DFT starts from a learned potential's guess (PET-MAD or PET-OMat) where that lies near the starting structure, and from the starting structure too where the guess goes far. A few collinear magnetic orders are tried wherever a moment survives, and the relaxation keeps the starting symmetry unless such an order lowers it. All this is at 0 K, for perfectly ordered crystals, without zero-point energy, spin–orbit coupling, a Hubbard U or long-range dispersion forces. VASP gives the energies, forces and stresses, and our own optimiser moves the atoms and the cell, with the stress corrected for the finite cutoff.", "caveats": ["In our tests this functional took one or more elements, which it isn't run on, to energies that seem too low by over 0.1 eV per atom. A compound could do the same."]}, "structure": {"cell": {"a": 6.541}, "sites": [["In", "4a", 0, 0, 0], ["Sb", "4c", 0.25, 0.25, 0.25]], "relaxed_in": "revTPSS", "starting_structure": "a measured one from the Crystallography Open Database", "before_relaxation": {"space_group": "F-43m", "cell": {"a": 6.487}, "sites": [["In", "4a", 0, 0, 0], ["Sb", "4c", 0.25, 0.25, 0.25]]}}, "values": {"volume_Å3_per_atom": 34.98, "density_g_per_cm3": 5.62, "formation_energy_eV_per_atom": -0.043, "band_gap_eV": 0.0, "magnetic_order": "none"}, "measured": ["Measured at an unlisted temperature: a = 6.478 Å (Wyckoff, Crystal Structures, volume 1, 1963; COD 9008853). The relaxed volume is 3.0% larger.", "The calculation began from the structure of COD 1538815 (Kolm et al., Physical Review 108, 965, 1957)."], "notes_on_the_results": {"notes": ["Relaxed InSb: space group F-43m, 2 atoms in the primitive cell, 34.98 Å³ per atom, 5.62 g/cm³", "Neighbours: In has 4 Sb at 2.83 Å [tetrahedron]. Sb has 4 In at 2.83 Å [tetrahedron].", "Formation energy: −0.043 eV per atom, from tetragonal In (space group I4/mmm) and rhombohedral Sb (space group R-3m).", "Magnetism: no moments survive from a start with parallel spins.", "Band gap (revTPSS): none, or under 0.05 eV, as the valence and conduction bands touch or nearly do. The density of states at the Fermi level, averaged over about 0.1 eV, is under 0.02 per eV per atom."]}, "run_times": {"this_calculation": ["VASP, revTPSS single point (2 atoms, 4×4×4 k-mesh, spin-polarised, light settings): 63 s on 4 vCPUs (AMD EPYC).", "The learned potential PET-OMat, finite-difference Hessian to precondition DFT's relaxation, 2 runs (2 atoms): 7 to 8 s each on 4 vCPUs.", "VASP, revTPSS relaxation, 2 runs (2 atoms, 3 steps): 2.5 min (9×9×9 k-mesh) and 3.6 min (12×12×12 k-mesh) on 4 vCPUs.", "VASP, revTPSS single point with band energies (2 atoms, 9×9×9 k-mesh, bands at 256 k-points): 5.0 min on 4 vCPUs (Intel Xeon).", "Together these used 50 vCPU-minutes."]}}